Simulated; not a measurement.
{"formula": "Fr2VOF4·H2O", "space_group": "C2/c", "property": "refractive index and optical absorption", "method": {"name": "r²SCAN+U by independent particles, moved to HSE06's gap, without excitons, local fields, phonons or spin–orbit coupling", "program": "dft", "known_error": "We have no test on magnets, and in our tests on 54 other crystals with direct gaps over 1.2 eV, it missed the refractive index measured below the gap by 3% on average."}, "notes": ["In a magnet one shift for all transitions is crude, and those within an ion's own shell, which colour many such crystals, are missing.", "The onsets share the error of HSE06's gap. In our tests on seven magnetic oxides of Ti or V, HSE06's gap was 0.9 to 2.2 eV wider than the measured one.", "Coordinates of k are in the reciprocal axes of the conventional cell.", "The remaining notes are on the crystal's structure and ground state.", "Nearly all the compounds of Fr from which the hull is built are copies of like elements' compounds, so a missing competing phase is likelier than usual.", "In our tests on five chlorides and bromides, the gap in r²SCAN with a U was up to 1.5 eV too narrow. We have tested no fluoride, whose gap may be several eV too narrow.", "r²SCAN+U can choose the wrong magnetic order, or give one to a crystal that really has none.", "A U can give moments to a compound with one d electron that really has none, as it does the metal SrVO₃, and VO₂, whose ions really pair."], "caution": "The crystal's structure or ground state is in some doubt; see the notes after the results.", "values": {"refractive_index_at_long_wavelengths": 1.6, "electronic_permittivity": 2.55, "refractive_index_at_589_nm": 1.61, "refractive_index_at_589_nm_by_polarisation": {"at 37° from a": 1.56, "at 39° from c": 1.59, "along b": 1.69}, "birefringence_at_long_wavelengths": 0.114, "birefringence_at_589_nm": 0.122, "abbe_number": 62, "onset_of_direct_absorption_at_1_per_μm_eV": 6.8, "onset_above_band_gap_eV": 2.66, "onset_of_direct_absorption_at_10_per_μm_eV": 6.85, "direct_absorption_at_589_nm_per_μm": 0, "efficiency_of_an_ideal_solar_cell_0.5_μm_thick_by_direct_absorption_percent": 0.0}, "structure": {"cell": {"a": 6.591, "b": 15.721, "c": 7.071, "beta": 92.72}, "sites": [["Fr", "4e", 0, 0.0532, 0.25], ["Fr", "4e", 0, 0.7531, 0.25], ["V", "4e", 0, 0.3715, 0.25], ["O", "4e", 0, 0.2682, 0.25], ["O", "4e", 0, 0.5156, 0.25], ["H", "8f", 0.0427, 0.449, 0.8585], ["F", "8f", 0.1662, 0.39, 0.0334], ["F", "8f", 0.2346, 0.3927, 0.4134]], "relaxed_in": "r²SCAN+U (U = 1 eV on V)", "starting_structure": "a guess, made by putting other elements into another crystal's structure, with its cell estimated from like compounds, by learned potentials and a fit to DFT's volumes"}, "ground_state": {"method": "r²SCAN+U", "program": "dft", "energy_above_hull_meV_per_atom": 0, "magnetic_order": "ferromagnetic", "kind_of_order_is_decided_in_this_method": false}, "notes_on_the_results": {"notes": ["Every transition is moved up by 1.82 eV, which makes the least direct gap 4.15 eV, as in HSE06. That is also its band gap.", "The transition across r²SCAN+U's least direct gap, at the zone-boundary point k = (0.5, 0.5, −0.5), is forbidden or nearly so: its Kane energy 2|p|²/m is under 0.01 eV. No transition at that point up to 3.0 eV higher has a mean Kane energy of 1 eV.", "Direct absorption that is under 1 per μm, but can still matter in a thick piece, begins at the least direct gap of 4.15 eV.", "Some polarisation reaches 1 per μm at 6.79 eV, and at 7.37 eV all of them do, a spread of 0.59 eV. The first polarisation lies along b and the last at 44° from a, 90° apart.", "Up to 11 eV, the mean ε₂, smoothed by 0.1 eV, has peaks of 1.9 at 7.0 eV, 1.8 at 7.8 eV, 2.6 at 10.1 eV and 2.5 at 10.7 eV.", "The remaining notes are on the crystal's structure and ground state.", "The magnetic order is undecided, since the lowest states are too close to rank with confidence.", "The gap depends on the order: in r²SCAN+U and on the same k-points, another state, with opposed spins and no net moment, has a gap that is 0.07 eV wider."]}, "run_times": {"this_property": ["HSE06 single point with band energies (22 atoms, 20 k-points, bands at 4 k-points, spin-polarised): 57 s on 32 vCPUs (Intel Xeon).", "r²SCAN+U single point with independent-particle optics, 2 runs (22 atoms, 108 k-points, spin-polarised): 87 s (1 k-point for the optics, 44 empty bands) and 13 min (85 empty bands, k·p interpolation between the k-points) on 16 vCPUs.", "Together these used 4.3 vCPU-hours."]}}